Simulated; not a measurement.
{"formula": "CuAuZn3", "space_group": "P2_1/m", "property": "orbital make-up of the electronic states", "method": {"name": "r²SCAN, with Löwdin's projections of the states", "program": "our DFT code", "known_error": "In our tests on 61 crystals, our DFT code and VASP agreed within 0.05 eV on a centre and 1 point on a share nine times in ten, but another choice of orbitals often changes a share by 10 to 60% of itself, and typically moves a centre by 0.1 eV, or by 0.3 for an early metal's d and 0.7 for a metal's p."}, "notes": ["Our DFT code projects the states on free atoms' orbitals, made orthogonal by Löwdin's method, and our own script averages over energy, so counts and shares are approximate.", "A shell's centre is the mean energy of the middle 80% of its filled states, over all its element's atoms, and its marks are the means around their 10% and 90% points. Its count includes its share of the bonds, so a formally empty shell has one too.", "In our tests against measurement (in arXiv:1505.05245 and arXiv:2007.11150), r²SCAN put the d states of Zn and Cd 1.6 to 3.2 eV too high.", "Energies are from the Fermi level, and states are counted down to −12 eV, or −17 for Zn 3d. A shell may have gaps between its marks, so its centre is a mean and needn't be a level. Weight in a distant band can pull a mark far out, and the centre too.", "Densities of states are of both spins, and are converged to about 5%, except beside narrow peaks and in dips. Those at the Fermi level are averaged over about 0.1 eV, so beside a steep edge they take in its tail.", "These states are calculated without spin–orbit coupling, which would split Au 5d."], "caution": "Some of these results are doubtful; see the notes after them.", "structure": {"cell": {"a": 4.172, "b": 5.337, "c": 6.789, "beta": 106.65}, "sites": [["Cu", "2e", 0.2042, 0.25, 0.4052], ["Au", "2e", 0.1161, 0.25, 0.0101], ["Zn", "2e", 0.798, 0.25, 0.6135], ["Zn", "4f", 0.3622, 0.5054, 0.7513]], "relaxed_in": "r²SCAN", "starting_structure": "a calculated one from the Alexandria database"}, "values": {"filled_shells": {"Cu 3d": {"electrons_per_atom": 9.8, "centre_eV": -3.43, "lower_mark_eV": -4.6, "upper_mark_eV": -2.7}, "Au 5d": {"electrons_per_atom": 9.8, "centre_eV": -5.03, "lower_mark_eV": -6.8, "upper_mark_eV": -3.4}, "Zn 3d": {"electrons_per_atom": 10.0, "centre_eV": -7.84, "lower_mark_eV": -8.4, "upper_mark_eV": -7.1}}, "states_at_the_fermi_level_per_eV_per_atom": 0.23, "mean_states_per_eV_per_atom_in_ranges_from_the_fermi_level": {"−1.5 to 0 eV": 0.27, "−0.3 to 0 eV": 0.24, "0 to 0.3 eV": 0.23, "0 to 1.5 eV": 0.2}, "shares_at_the_fermi_level_percent": {"Cu 3d": 5, "Au 5d": 4, "Zn 3d": 1, "the rest": 89}, "states_at_the_fermi_level_per_eV_per_atom_of_its_element": {"Cu 3d": 0.06, "Au 5d": 0.048, "Zn 3d": 0.005}}, "ground_state": {"method": "r²SCAN", "program": "our DFT code", "energy_above_hull_meV_per_atom": 58, "magnetic_order": "none"}, "notes_on_the_results": {"notes": ["Within 1.5 eV of the Fermi level the density of states, per eV and atom and averaged over about 0.1 eV, is highest (0.31) at −1.40 eV. Within 1.5 eV of the Fermi level it is lowest (0.17) at +0.65 eV.", "The rest of the states lies in shells that aren't named, such as most elements' outer s, or in no orbital, as between the atoms. At the Fermi level it is so large that the named shells are a poor description. Most metals' empty p shells aren't projected on, so their neighbours' counts and shares take in part of that weight."]}, "run_times": {"this_property": ["Our DFT code, r²SCAN single point with density of states (10 atoms, 378 k-points, 2,040-point k-mesh for the density of states): 51 s on 16 vCPUs (Intel Xeon)."]}}